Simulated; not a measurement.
{"formula": "AgVOF4", "space_group": "P2_1/c", "property": "Seebeck coefficient against doping and temperature", "of": {"carriers": "holes"}, "method": {"name": "Boltzmann equation at a constant relaxation time, on HSE06's bands with spin–orbit coupling, as our own script fitted them to its levels and r²SCAN's", "program": "The DFT code and BoltzTraP2 26.3.1", "known_error": "In our only tests with gaps over 1 eV in r²SCAN, on three oxides and TiCoSb, whose gaps reach 2.2 eV, it fell short of all 14 measured coefficients, typically by a third. Our checks add no k-points between the lines that a note describes, so a value can occasionally be off by several times what they show, above all where many bands cross near an edge, as in a supercell."}, "notes": ["Each mass is that of one parabolic band with as many holes and the same conductivity or Seebeck coefficient.", "While one sign of carrier conducts, the coefficient depends on how the relaxation time changes with energy, and not on its length. The second set of values has scattering in proportion to the density of states, which in doped crystals missed measurements by more, nearly always falling short, and sometimes had the wrong sign.", "Doping only moves the Fermi level in the static crystal's bands, which is crude at 10²¹ per cm³. Phonon drag and polarons are left out, and whether the crystal can be so doped or so heated isn't calculated.", "The remaining notes are on the crystal's structure and ground state.", "r²SCAN puts Cu's and Ag's filled d levels too high, so such a compound's gap is typically 1 to 2 eV too narrow, and can close."], "caution": "Some of these results are doubtful; see the notes after them.", "structure": {"cell": {"a": 5.439, "b": 4.912, "c": 13.811, "beta": 98.48}, "sites": [["Ag", "4e", 0.1739, -0.0317, 0.4159], ["V", "4e", 0.3412, -0.0018, 0.1419], ["O", "4e", 0.1693, 0.7036, 0.5712], ["F", "4e", 0.1163, 0.2126, 0.1878], ["F", "4e", 0.3894, 0.2217, 0.5599], ["F", "4e", 0.3507, 0.1094, 0.8717], ["F", "4e", 0.3809, 0.6748, 0.7592]], "relaxed_in": "r²SCAN", "starting_structure": "a calculated one from the Materials Project"}, "values": {"net_doping_per_cm3": [1e+18, 1e+19, 1e+20, 1e+21], "seebeck_coefficient_microvolt_per_K": {"300 K": [739, 541, 342, 143], "600 K": [786, 587, 388, 188], "900 K": [817, 618, 420, 220]}, "seebeck_coefficient_with_scattering_by_density_of_states_microvolt_per_K": {"300 K": [721, 522, 324, 123], "600 K": [765, 566, 368, 165], "900 K": [796, 598, 399, 198]}, "seebeck_coefficient_by_axis_microvolt_per_K": {"best conducting": {"300 K": [740, 541, 342, 141], "600 K": [784, 585, 386, 186], "900 K": [814, 616, 417, 217]}, "second": {"300 K": [739, 541, 343, 146], "600 K": [786, 588, 389, 189], "900 K": [818, 619, 421, 221]}, "third": {"300 K": [null, null, null, null], "600 K": [null, null, null, null], "900 K": [null, null, null, null]}}, "conductivity_over_relaxation_time_1e18_per_ohm_m_s": {"300 K": [0.0035, 0.035, 0.35, 3.3], "600 K": [0.0022, 0.022, 0.22, 2.0], "900 K": [0.0014, 0.014, 0.13, 1.2]}, "conductivity_over_relaxation_time_by_axis_1e18_per_ohm_m_s": {"best conducting": {"300 K": [0.0057, 0.057, 0.57, 5.3], "600 K": [0.0036, 0.036, 0.35, 3.2], "900 K": [0.0022, 0.022, 0.21, 1.9]}, "second": {"300 K": [0.0048, 0.048, 0.48, 4.5], "600 K": [0.0031, 0.031, 0.3, 2.7], "900 K": [0.0019, 0.019, 0.19, 1.7]}, "third": {"300 K": [null, null, null, null], "600 K": [null, null, null, null], "900 K": [null, null, null, null]}}, "fermi_level_below_the_valence_band_top_eV": {"300 K": [-0.17, -0.11, -0.05, 0.02], "600 K": [-0.39, -0.27, -0.15, -0.02], "900 K": [-0.64, -0.46, -0.28, -0.1]}, "conductivity_mass_in_electron_masses": {"300 K": [8.0, 8.0, 8.0, 8.6], "600 K": [13, 13, 13, 14], "900 K": [21, 21, 21, 23]}, "seebeck_mass_in_electron_masses": {"300 K": [6.7, 6.7, 6.6, 5.7], "600 K": [4.8, 4.8, 4.8, 4.3], "900 K": [4.1, 4.1, 4.1, 3.8]}, "highest_power_factor_over_relaxation_time_1e10_W_per_m_K2_s": {"300 K": 7.1, "600 K": 7.0, "900 K": 5.9}, "doping_at_that_power_factor_per_cm3": {"300 K": 6e+20, "600 K": 9e+20, "900 K": 1e+21}, "seebeck_coefficient_at_that_power_factor_microvolt_per_K": {"300 K": 183, "600 K": 198, "900 K": 220}, "gap_of_these_bands_eV": 3.22}, "ground_state": {"method": "r²SCAN", "program": "dft", "energy_above_hull_meV_per_atom": 0, "magnetic_order": "none"}, "notes_on_the_results": {"notes": ["The holes are so heavy that they may hop rather than move in bands, which the calculation assumes.", "The bands are r²SCAN's, corrected by a fit to HSE06's own levels at 36 k-points. Near the edges the fit misses a point that is left out of it by about 1 meV, on average.", "The bands have a gap of 3.22 eV, against a gap of 1.75 eV in r²SCAN with spin–orbit coupling.", "The sums count the calculated bands' states within 1.2 eV of the band edges, with BoltzTraP2's limit on the Fermi function's argument (fd._FD_XMAX) set to 60. For the second set, our script finds the mean squared velocity at each energy in bins of 0.005 meV, on up to eight randomly shifted k-meshes.", "BoltzTraP2 interpolated the bands from 285 k-points that symmetry leaves distinct, and misses further points near the edges by about 2 meV. The crystal's lattice planes lie up to 13.7 Å apart, so each k-point near a band edge was put on a line of 16 across the zone, at right angles to those planes. As a check, the sums were repeated with lines of half as many, and with a Fourier series that is smoother from one line to the next, each time with other random shifts. That changes the given tables of Seebeck coefficients and conductivities by 1% or less, with a coefficient's size taken as at least 86 μV/K and at most 500. Any that it changes by over 5%, or doesn't give, is null, as is an axis's coefficient wherever its conductivity is. So is any mass or power factor that rests on one, or itself changes by over 10%, or whose best doping isn't settled. The values along an axis are null wherever it conducts under 2% as well as the best, since the fit's errors of a few meV can exceed the bands' own dispersion along it.", "The values without an axis are for grains of all orientations side by side. In so low a symmetry the axes are the conductivity's principal ones, which are found anew at each doping and temperature. It can conduct under 5% as well along the third as it does at best, so the coefficient there is of little use.", "The highest power factor is sought among the dopings of 10¹⁷ to 10²¹ per cm³ that give the coefficient the carriers' own sign, and leave the Fermi level within 0.5 eV of the gap. At 900 K it is still rising at one of those limits.", "The remaining notes are on the crystal's structure and ground state.", "The crystal's relaxation moved far from the starting structure."]}, "run_times": {"this_property": ["r²SCAN+SOC single point with band energies, 3 runs (28 atoms, 32 k-points): from 20 s (bands at 6 k-points) to 57 s (bands at 40 k-points) on 16 vCPUs (AMD EPYC), summing to 2.0 min.", "Gaussian-process model of a hybrid's correction to the bands, 3 runs: 1 to 2 s each on 4 vCPUs (Intel Xeon), summing to 4 s.", "HSE06+SOC single point with band energies, 5 runs (28 atoms, 12 k-points, bands at 6 k-points, light settings): 72 s to 1.7 min each on 32 vCPUs (AMD EPYC), summing to 7.1 min.", "r²SCAN+SOC single point with band energies, 5 runs (28 atoms, 32 k-points): from 44 s to 1.9 min (both of those: bands at 50 k-points) on 16 vCPUs (Intel Xeon), summing to 7.4 min.", "BoltzTraP2, band interpolation and Boltzmann transport, 3 runs (28 atoms, 30 bands): from 32 s (145 irreducible k-points) to 60 s (285 irreducible k-points) on 4 vCPUs (AMD EPYC), summing to 2.5 min.", "Together these used 6.5 vCPU-hours."]}}